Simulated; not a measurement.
{"formula": "NaCuZr2F11", "space_group": "P-1", "property": "surface energy and band edges", "of": {"face": "(0 0 1)", "termination": "half a plane of Na, with F at 0.20 Å beneath it as cut"}, "method": {"name": "r²SCAN on a slab, with HSE06 for the band edges that are marked so", "program": "dft", "known_error": "Magnets with a gap are untested, and on ten faces of other crystals ionisation energies were on average 0.8 eV too low in r²SCAN and 0.4 eV off in HSE06, and up to 1.7 and 1.1 too low."}, "notes": ["The slab was started in the crystal's magnetic order, and no other was tried at the face.", "The moments are sizes, for each element's outermost atoms, however deep those lie. Each is within a sphere whose radius is about 0.4 of its atom's shortest bond, so a change in that bond at the face changes the value by that alone.", "The cut leaves half of one plane on each side, and a face that ends in a whole plane can have very different values.", "The cut breaks 10.0 Na–F (2.20 to 2.45 Å) and 6.6 Zr–F (2.16 Å) bonds per nm², for the two new faces together.", "The slab's atoms weren't shaken in DFT, so any distortion that orders the orbitals at the face may have been missed. In our tests with a U on six faces whose ions have a choice of orbitals, shaking lowered two surface energies, by 12 and 23%.", "The slab is bare and stoichiometric. A learned potential (PET-OMat) chose its cut and starting positions, from which r²SCAN relaxed it, with its middle held. A reconstruction may have been missed.", "The remaining notes are on the crystal's structure and ground state.", "r²SCAN can choose the wrong magnetic order, or give one to a crystal that really has none."], "caution": "Some of these results are doubtful; see the notes after them.", "values": {"surface_energy_J_per_m2": 0.43, "ionisation_energy_eV": 7.3, "electron_affinity_eV": 5.72, "ionisation_energy_hse06_eV": 9.39, "electron_affinity_hse06_eV": 4.31, "gap_at_face_eV": 1.57, "tensile_surface_stress_averaged_over_directions_N_per_m": 0.3, "outer_atoms_move_out_from_slab_middle_A": {"Na": -0.31}, "moment_within_spheres_of_topmost_atoms_μB": {"Cu": 0.8}, "their_moment_within_spheres_in_the_crystal_μB": {"Cu": 0.8}}, "structure": {"cell": {"a": 5.426, "b": 5.776, "c": 7.657, "alpha": 110.5, "beta": 96.31, "gamma": 106.27}, "sites": [["Na", "1a", 0, 0, 0], ["Cu", "1g", 0, 0.5, 0.5], ["Zr", "2i", 0.4853, 0.2679, 0.7636], ["F", "1f", 0.5, 0, 0.5], ["F", "2i", 0.1997, 0.9326, 0.7226], ["F", "2i", 0.2013, 0.3802, 0.6512], ["F", "2i", 0.2542, 0.5098, 0.3481], ["F", "2i", 0.2247, 0.8011, 0.1145], ["F", "2i", 0.3612, 0.3316, 0.0294]], "relaxed_in": "r²SCAN", "starting_structure": "a calculated one from the Materials Project", "slab": {"atoms": 90, "thickness_A": 20.9, "surface_cell": {"a": 6.73, "b": 8.96, "gamma": 86.3}}}, "ground_state": {"method": "r²SCAN", "program": "dft", "energy_above_hull_meV_per_atom": 13, "magnetic_order": "ferromagnetic", "kind_of_order_is_decided_in_this_method": false}, "notes_on_the_results": {"notes": ["Relaxing moves F atoms by up to 1.1 Å, so the values are of a face that has rearranged, and may no longer end as it was cut.", "The remaining notes are on the crystal's structure and ground state.", "The magnetic order is undecided, since the lowest states are too close to rank with confidence.", "Without a U, the gap in r²SCAN of a compound with moments on an open d shell can be several times too narrow."]}, "run_times": {"this_property": ["The learned potential PET-OMat, first guess at the structure, which DFT may not use (15 atoms): 10 s on 4 vCPUs (AMD EPYC).", "The learned potential PET-OMat, screening and relaxations of candidate slabs, 4 runs: from 2.9 min (at most 96 atoms, 1 face) to 14 min (at most 96 atoms, 13 faces) on 16 vCPUs, summing to 23 min.", "r²SCAN relaxation in a fixed cell, 10 runs (spin-polarised, cell with vacuum): from 52 s (45 atoms, 9 k-points, 7 steps) to 5.4 min (120 atoms, 6 k-points, 8 steps) on 16 vCPUs (AMD EPYC), summing to 23 min.", "r²SCAN single point, 21 runs (spin-polarised): from 9 s (15 atoms, 60 k-points) to 2.2 min (120 atoms, 8 k-points, cell with vacuum) on 16 vCPUs (AMD EPYC), summing to 17 min.", "r²SCAN single point with band energies, 5 runs (spin-polarised, cell with vacuum): from 2.2 min (60 atoms, 12 k-points, bands at 29 k-points) to 5.1 min (150 atoms, 4 k-points, bands at 14 k-points) on 16 vCPUs (AMD EPYC), summing to 17 min.", "r²SCAN single point with band energies (15 atoms, 45 k-points, bands at 1 k-point, spin-polarised): 17 s on 4 vCPUs (AMD EPYC).", "HSE06 single point with band energies (15 atoms, 45 k-points, bands at 4 k-points, spin-polarised): 45 s on 16 vCPUs (AMD EPYC).", "HSE06 single point, 5 runs (spin-polarised, cell with vacuum): from 1.9 min (60 atoms, 4 k-points) to 11 min (90 atoms, 4 k-points) on 16 vCPUs (AMD EPYC), summing to 23 min.", "Together these used 28 vCPU-hours.", "These runs were for 5 cuts of its faces together."]}}